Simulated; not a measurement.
{"formula": "Sr2Pd2Ag3", "space_group": "C2/m", "property": "orbital make-up of the electronic states", "method": {"name": "r²SCAN, with Löwdin's projections of the states", "program": "our DFT code", "known_error": "In our tests on 61 crystals, our DFT code and VASP agreed within 0.05 eV on a centre and 1 point on a share nine times in ten, but another choice of orbitals often changes a share by 10 to 60% of itself, and typically moves a centre by 0.1 eV, or by 0.3 for an early metal's d and 0.7 for a metal's p."}, "notes": ["Our DFT code projects the states on free atoms' orbitals, made orthogonal by Löwdin's method, and our own script averages over energy, so counts and shares are approximate.", "A shell's centre is the mean energy of the middle 80% of its filled states, over all its element's atoms, and its marks are the means around their 10% and 90% points. Its count includes its share of the bonds, so a formally empty shell has one too.", "Energies are from the Fermi level, and states are counted down to −12 eV. A shell may have gaps between its marks, so its centre is a mean and needn't be a level. Weight in a distant band can pull a mark far out, and the centre too.", "Densities of states are of both spins, and are converged to about 5%, except beside narrow peaks and in dips. Those at the Fermi level are averaged over about 0.1 eV, so beside a steep edge they take in its tail.", "The empty d shell of Sr is projected on for the shares, and not for the counts.", "The d shell of Sr is wide enough to take in part of the neighbours' states, so its weight at the Fermi level can be too high."], "caution": "Some of these results are doubtful; see the notes after them.", "values": {"filled_shells": {"Pd 4d": {"electrons_per_atom": 9.6, "centre_eV": -2.59, "lower_mark_eV": -3.8, "upper_mark_eV": -1.7}, "Ag 4d": {"electrons_per_atom": 9.9, "centre_eV": -4.79, "lower_mark_eV": -5.6, "upper_mark_eV": -3.6}}, "states_at_the_fermi_level_per_eV_per_atom": 0.35, "mean_states_per_eV_per_atom_in_ranges_from_the_fermi_level": {"−1.5 to 0 eV": 0.31, "−0.3 to 0 eV": 0.33, "0 to 0.3 eV": 0.36, "0 to 1.5 eV": 0.39}, "shares_at_the_fermi_level_percent": {"Sr 4d": 34, "Pd 4d": 15, "Ag 4d": 4, "the rest": 47}, "states_at_the_fermi_level_per_eV_per_atom_of_its_element": {"Sr 4d": 0.42, "Pd 4d": 0.18, "Ag 4d": 0.037}}, "structure": {"cell": {"a": 10.355, "b": 4.279, "c": 7.247, "beta": 99.49}, "sites": [["Sr", "4i", 0.3766, 0, 0.6691], ["Pd", "4i", 0.0866, 0, 0.662], ["Ag", "2a", 0, 0, 0], ["Ag", "4i", 0.3103, 0, 0.1049]], "relaxed_in": "r²SCAN", "starting_structure": "a calculated one from the Alexandria database"}, "ground_state": {"method": "r²SCAN", "program": "our DFT code", "energy_above_hull_meV_per_atom": 60, "magnetic_order": "none"}, "notes_on_the_results": {"notes": ["Within 1.5 eV of the Fermi level the density of states, per eV and atom and averaged over about 0.1 eV, is highest (0.56) at the upper end of that range. Within 1.5 eV of the Fermi level it is lowest (0.19) at −1.25 eV.", "The rest of the states lies in shells that aren't named, such as most elements' outer s, or in no orbital, as between the atoms. At the Fermi level it is so large that the named shells are a poor description. Most metals' empty p shells aren't projected on, so their neighbours' counts and shares take in part of that weight."]}, "run_times": {"this_property": ["Our DFT code, r²SCAN single point with density of states, 2 runs (7 atoms, 405 k-points, 2,601-point k-mesh for the density of states): 41 to 44 s each on 16 vCPUs (AMD EPYC).", "Of these, the runs added for the analysis of the shells (methods run: r²SCAN) used 12 vCPU-minutes.", "Of these, the runs added for the analysis of the Fermi level (methods run: r²SCAN) used 11 vCPU-minutes.", "A calculation may also rest on runs that weren't added for it."]}}